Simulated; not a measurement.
{"formula": "La3Al4", "space_group": "Immm", "property": "orbital make-up of the electronic states", "method": {"name": "r²SCAN, with Löwdin's projections of the states", "program": "our DFT code", "known_error": "In our tests on 61 crystals, our DFT code and VASP agreed within 0.05 eV on a centre and 1 point on a share nine times in ten, but another choice of orbitals often changes a share by 10 to 60% of itself, and typically moves a centre by 0.1 eV, or by 0.3 for an early metal's d and 0.7 for a metal's p."}, "notes": ["Our DFT code projects the states on free atoms' orbitals, made orthogonal by Löwdin's method, and our own script averages over energy, so counts and shares are approximate.", "A shell's centre is the mean energy of the middle 80% of its filled states, over all its element's atoms, and its marks are the means around their 10% and 90% points. Its count includes its share of the bonds, so a formally empty shell has one too.", "Energies are from the Fermi level, and states are counted down to −12 eV, or −17 for La 5d and Al 3p. A shell may have gaps between its marks, so its centre is a mean and needn't be a level. Weight in a distant band can pull a mark far out, and the centre too.", "Densities of states are of both spins, and are converged to about 5%, except beside narrow peaks and in dips. Those at the Fermi level are averaged over about 0.1 eV, so beside a steep edge they take in its tail.", "The rest of the states lies in shells that aren't named, such as most elements' outer s, or in no orbital, as between the atoms. Most metals' empty p shells aren't projected on, so their neighbours' counts and shares take in part of that weight.", "The d shell of La is wide enough to take in part of the neighbours' states, so its weight in the filled states and at the Fermi level can be too high.", "The f shell of La is empty in the free atom, so its count is mixed in from other states, and its weight in the filled states and at the Fermi level depends much on the projection."], "structure": {"cell": {"a": 4.392, "b": 4.573, "c": 19.651}, "sites": [["La", "2a", 0, 0, 0], ["La", "4j", 0.5, 0, 0.1847], ["Al", "4i", 0, 0, 0.4346], ["Al", "4j", 0.5, 0, 0.3625]], "relaxed_in": "r²SCAN", "starting_structure": "a calculated one from the Alexandria database"}, "values": {"filled_shells": {"La 5d": {"electrons_per_atom": 2.1, "centre_eV": -1.29, "lower_mark_eV": -4.7, "upper_mark_eV": -0.2}, "La 4f": {"electrons_per_atom": 0.1, "centre_eV": -1.04, "lower_mark_eV": -3.5, "upper_mark_eV": -0.2}, "Al 3p": {"electrons_per_atom": 2.2, "centre_eV": -1.66, "lower_mark_eV": -4.9, "upper_mark_eV": -0.4}}, "states_at_the_fermi_level_per_eV_per_atom": 0.61, "mean_states_per_eV_per_atom_in_ranges_from_the_fermi_level": {"−1.5 to 0 eV": 0.95, "−0.3 to 0 eV": 0.79, "0 to 0.3 eV": 0.8, "0 to 1.5 eV": 0.63}, "shares_at_the_fermi_level_percent": {"La 5d": 65, "Al 3p": 26, "La 4f": 4, "the rest": 6}, "states_at_the_fermi_level_per_eV_per_atom_of_its_element": {"La 5d": 0.91, "La 4f": 0.049, "Al 3p": 0.27}}, "ground_state": {"method": "r²SCAN", "program": "our DFT code", "energy_above_hull_meV_per_atom": 49, "magnetic_order": "none"}, "notes_on_the_results": {"notes": ["Within 1.5 eV of the Fermi level the density of states, per eV and atom and averaged over about 0.1 eV, is highest (1.53) at −0.60 eV. It stays above half of that from −0.93 to −0.12 eV. Within 1.5 eV of the Fermi level it is lowest (0.32) at +1.05 eV."]}, "run_times": {"this_property": ["Our DFT code, r²SCAN single point with density of states (7 atoms, 8×8×8 k-mesh, 15×15×15 k-mesh for the density of states): 26 s on 16 vCPUs (AMD EPYC)."]}}